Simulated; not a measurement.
{"subject": "Diffusion of one Cu adatom on Co(0001) with Cu in a quarter of its top layer", "series": ["Adatoms on Co(0001) with Cu in a quarter of its top layer, in which the adatom changes", "Cu adatoms on Co(0001), with a solute in a quarter of its top layer, in which the solute changes"], "substrate": "The cell has Co₆₀Cu₄ and one adatom, in 10.06 × 10.06 Å at 60°, and is 22.0 Å high. It was cut from the hcp crystal (a = 2.516 Å in RPBE, and r²SCAN+rVV10's c/a of 1.626), with close-packed rows along x, and its lowest 32 atoms are held. The added element's arrangement is a chosen model, p(2×2), and wasn't compared with others, such as mixed, clustered or misfitted ones. In RPBE the slab's moments of over 0.3 μB are all parallel. The clean slab was relaxed in each semilocal method, also from one random shake, which found nothing lower by over 0.02 eV. No other reconstruction was tried, whatever the real face does.", "method": {"RPBE": "Plane-wave PAW in the DFT code, with a cutoff of 420 eV (the middle of a smooth one), 3 × 3 k-points centred on Γ, Gaussian smearing of 0.15 eV extrapolated to zero, and a dipole correction. Spin is collinear, with a free moment. Each site and saddle is converged to 0.03 eV/Å on DFT's own forces, and each saddle's DFT curvature along its path is negative or nearly zero, unless a doubt says otherwise. Forces had an SCF tolerance of 1e-6 eV an atom, which is looser than the default. Each energy had the default, and the program's search for lower electronic states. In a magnetic slab that search keeps the order of the slab's moments.", "r²SCAN+rVV10": "Converged in the same way at its own lattice constant (-2.1%), with a cutoff of 510 eV. Its points began at RPBE's, and it had no search of its own for other sites or paths.", "search": "The learned potential PET-OMat-S v1.0.0, corrected to this case's 12 RPBE points, proposed the structures. From 10 unlike places it found 2 sites and traced 1 path between sites, and 5 exchanges with one surface atom, of which DFT followed the lowest if it came within about 0.6 eV of the hops. Every energy here is DFT's, but which sites a saddle joins, and the stability of each point in other directions, rest on that corrected potential. An exchange that DFT didn't follow can still end far below the adatom's lowest site.", "left_out": "The energies have no zero-point or thermal part, and no spin–orbit coupling. The cell is neutral, and the surface has no defects but those named."}, "known_errors": ["No measurement on a strained, capped, alloyed or partly covered metal was compared. Against 87 measured barriers on flat faces, mostly of metals, r²SCAN+rVV10's median error is 26% (0.08 eV), more often too high than too low, which misses our mark of 20%. Between cases that share an adatom or a substrate and differ by over 0.1 eV, it has the right order in 169 of 186 pairs, with a mean error of 47% of the mean difference. The measurements have errors too, and those of different laboratories sometimes differ severalfold. On the 67 that all three have, the median errors are 25% in r²SCAN+rVV10, 26% in PBEsol and 19% in RPBE.", "Against 26 measured adsorption energies of metal atoms, nearly all on metals, r²SCAN+rVV10's median error is 26% (0.53 eV; always guessing the measured median gives 15%), and it binds too strongly in 21. That misses our mark of 10%.", "A harder search from other starts, begun on another potential, was made for 24 random cases of this sort. It changed none of 31 barriers by over 0.03 eV, and 2 more had a value in only one of the searches. Rearranged structures are only met by chance, and it met one over 0.1 eV below the usual search's lowest in 1 of those cases. In one its lowest site was 1.6 eV (20%) higher.", "In 15 random cases on flat metals, two more layers with a finer k-mesh and more vacuum changed barriers by a mean of 0.01 eV (2% of their mean size) and at most 0.03 eV, and adsorption energies by a mean of 0.04 eV (1% or less of their mean size) and at most 0.14 eV. In 1 case the larger cell gave no barrier. In one more the two cells' lowest sites were unlike structures, 2.8 eV apart.", "In 11 random cases on flat metals, a wider cell changed barriers by a mean of 0.01 eV (3% of their mean size) and at most 0.07 eV, and adsorption energies by a mean of 0.04 eV (1% of their mean size) and at most 0.11 eV. In one more the two cells' lowest sites were unlike structures, 1.1 eV apart."], "meanings": "An adsorption energy is from the clean slab and the free atom, and is negative where the atom binds. A barrier for hopping is the highest saddle on the lowest route that was found from the adatom's lowest site to a copy of it, less that site's energy. A structure counts as rearranged, and not as a site, if an atom of the slab has left its place, or if the adatom lies over 2 Å below where it would touch the slab from above (by covalent radii).", "energies_eV": {"barrier for hopping, in the easiest direction": {"RPBE": 0.209, "r²SCAN+rVV10": 0.208}, "adsorption energy": {"RPBE": -2.538, "r²SCAN+rVV10": -3.32}}, "rates_per_second": {"about": "At 25, 100, 250 and 400 °C, for crossing one copy of that saddle from the site that its barrier counts from, by transition-state theory with no tunnelling or recrossing. Every method takes RPBE's prefactors, which treat the adatom alone, on a held slab, as a quantum harmonic oscillator. The prefactors haven't been checked against measurements, and an error of 0.1 eV in a barrier changes a rate 49-fold at 25 °C and 5.6-fold at 400 °C.", "hopping, in the easiest direction": {"prefactor": "1.6e12, 1.6e12, 1.6e12, 1.6e12 (from vibrations of 2.2, 2.2 and 5.2 THz at the site, and 2.9 and 5.3 THz across the saddle)", "RPBE": "4.7e8, 2.4e9, 1.5e10, 4.3e10", "r²SCAN+rVV10": "4.8e8, 2.5e9, 1.6e10, 4.4e10"}}, "routes_in_RPBE": {"barrier for hopping, in the easiest direction": "Routes of this height span the whole plane. On the corrected potential one of them has 2 moves, of 2.9 and 2.9 Å, and advances by (-2.5, 4.3) Å."}, "sites_and_saddles_in_RPBE": {"lowest site": {"place": "an hcp hollow (above an atom of the second layer)", "nearest_neighbours_A": "3 Co at 2.44", "height_over_the_clean_slab's_outermost_atom_A": 1.75, "most_displaced_atom_of_the_slab": "Cu, by 0.04 Å", "adatom's_Bader_charge_e": -0.01, "adatom's_Hirshfeld_moment_muB_along_the_top_layer's": 0.09, "change_in_the_work_function_eV": -0.37, "atoms_around_the_adatom_A": "Cu 0.00 0.00 0.00; Co -1.28 -0.74 -1.94; Co 0.00 1.48 -1.94; Co 1.28 -0.74 -1.94; Cu -2.51 1.45 -1.72; Cu 0.00 -2.90 -1.72; Cu 2.51 1.45 -1.72; Co 0.00 0.00 -3.92"}, "saddle of the hop": {"energy_over_the_lowest_site_eV": 0.209, "place": "0.2 Å from a bridge", "nearest_neighbours_A": "1 Co at 2.33, 1 Cu at 2.40", "height_over_the_clean_slab's_outermost_atom_A": 1.82, "most_displaced_atom_of_the_slab": "Co, by 0.08 Å", "adatom's_Bader_charge_e": 0.02, "adatom's_Hirshfeld_moment_muB_along_the_top_layer's": 0.03, "change_in_the_work_function_eV": -0.39, "adatom's_rough_share_of_the_motion_along_the_path": 0.98, "atoms_around_the_adatom_A": "Cu 0.00 0.00 0.00; Co 0.52 0.90 -2.09; Cu -0.78 -1.34 -1.83; Co 1.73 -1.28 -1.98; Co -2.00 0.86 -1.97; Co 3.01 0.88 -2.01; Co -0.76 3.06 -2.01; Cu 1.76 3.06 -1.82; Co 0.49 -0.59 -3.99; Co 0.49 -3.50 -2.02; Co -3.29 -1.30 -2.02"}, "other site 1": {"energy_over_the_lowest_site_eV": 0.037, "place": "an fcc hollow (above no atom of the second layer)", "nearest_neighbours_A": "1 Co at 2.44, 1 Co at 2.45, 1 Co at 2.46", "height_over_the_clean_slab's_outermost_atom_A": 1.76, "most_displaced_atom_of_the_slab": "Cu, by 0.04 Å", "adatom's_Bader_charge_e": 0.0, "adatom's_Hirshfeld_moment_muB_along_the_top_layer's": 0.07, "change_in_the_work_function_eV": -0.37, "atoms_around_the_adatom_A": "Cu 0.00 0.00 0.00; Co 1.24 0.74 -1.97; Co -0.03 -1.46 -1.96; Co -1.30 0.74 -1.96; Cu 2.48 -1.44 -1.72; Cu -0.03 2.90 -1.73; Cu -2.54 -1.44 -1.73; Co 1.24 -0.72 -3.91; Co -0.03 1.47 -3.91; Co -1.30 -0.72 -3.91"}}, "clean_surface": {"work_function_eV": {"RPBE": 4.69, "r²SCAN+rVV10": 4.99}, "top_layer's_d_band_centre_from_the_Fermi_level_eV": {"RPBE": {"Co": -1.37, "Cu": -2.53}}, "largest_Hirshfeld_moment_of_an_atom_muB": {"RPBE": 1.8, "r²SCAN+rVV10": 1.89}}, "free_atom": {"moment_muB": {"RPBE": 1.0, "r²SCAN+rVV10": 1.0}}, "run_times": ["r²SCAN+rVV10 relaxation of a bulk metal in the DFT code (2 atoms): 14 s on 8 vCPUs (AMD EPYC).", "r²SCAN+rVV10 relaxation of a clean slab (64 atoms): 340 s on 16 vCPUs (AMD EPYC).", "RPBE relaxation of a bulk metal in the DFT code (2 atoms): 13 s on 8 vCPUs (AMD EPYC).", "RPBE relaxation of a clean slab, 2 runs (64 atoms): 66 to 276 s each on 16 vCPUs (AMD EPYC, Intel Xeon).", "search for sites and paths on the learned potential PET-OMat-S v1.0.0 (65 atoms): 155 s on 8 vCPUs (AMD EPYC).", "RPBE single points that steer the search in the DFT code, 3 runs (65 atoms): 81 to 260 s each on 16 vCPUs (AMD EPYC, AMD EPYC 9755, AMD EPYC 9R45).", "search for sites and paths on the learned potential PET-OMat-S v1.0.0, corrected to the DFT points so far, 2 runs (65 atoms): 159 to 181 s each on 8 vCPUs (AMD EPYC, Intel Xeon).", "RPBE points that settle a minimum, and its search for lower states, in the DFT code, 2 runs (65 atoms): 202 to 419 s each on 16 vCPUs (Intel Xeon).", "RPBE points that settle a saddle, and its search for lower states, in the DFT code (65 atoms): 678 s on 16 vCPUs (Intel Xeon).", "RPBE single point of a clean slab, with the search for lower states, in the DFT code (64 atoms): 149 s on 16 vCPUs (AMD EPYC).", "RPBE states of a free atom in the DFT code (1 atoms): 11 s on 8 vCPUs (AMD EPYC).", "RPBE single points for the adatom's vibrations in the DFT code, 2 runs (65 atoms): 237 to 304 s each on 16 vCPUs (AMD EPYC, Intel Xeon).", "r²SCAN+rVV10 single point of a clean slab, with the search for lower states, in the DFT code (64 atoms): 816 s on 16 vCPUs (Intel Xeon).", "r²SCAN+rVV10 states of a free atom in the DFT code (1 atoms): 30 s on 8 vCPUs (AMD EPYC).", "r²SCAN+rVV10 points that settle a minimum, and its search for lower states, in the DFT code, 2 runs (65 atoms): 447 to 622 s each on 16 vCPUs (Intel Xeon, Intel Xeon 6975P-C).", "r²SCAN+rVV10 points that settle a saddle, and its search for lower states, in the DFT code (65 atoms): 614 s on 16 vCPUs (AMD EPYC)."]}